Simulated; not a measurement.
{"formula": "NbO2Cl", "space_group": "Pnma", "property": "electric field gradients and quadrupole couplings", "method": {"name": "r²SCAN+rVV10", "program": "dft", "known_error": "In our tests on 74 crystals, 83 quadrupole couplings of various elements lay typically 10% from the measured ones, and within 25% four times in five, though small ones can be far off."}, "notes": ["The gradients are for atoms at rest. Vzz is the tensor's principal value of largest size. A coupling is the size of eQVzz/h, for the isotope's tabulated quadrupole moment Q (Stone, IAEA, INDC(NDS)-0833, 2021). A site's number counts its element's sites in the structure's order.", "The remaining notes are on the crystal's structure and ground state.", "The gap in r²SCAN+rVV10 is typically 20 to 30% too narrow, by our tests."], "caution": "Some of these results are doubtful; see the notes after them.", "values": {"sites": {"Nb": {"Vzz_1e21_V_per_m2": -15.0, "asymmetry": 0.91, "isotope": "93Nb", "quadrupole_coupling_size_MHz": 116, "highest_NQR_line_MHz": 18.0}, "O1": {"Vzz_1e21_V_per_m2": 1.23, "asymmetry": 0.35, "isotope": "17O", "quadrupole_coupling_size_MHz": 0.761, "highest_NQR_line_MHz": 0.223}, "O2": {"Vzz_1e21_V_per_m2": -3.64, "asymmetry": 0.36, "isotope": "17O", "quadrupole_coupling_size_MHz": 2.26, "highest_NQR_line_MHz": 0.66}, "Cl": {"Vzz_1e21_V_per_m2": -11.9, "asymmetry": 0.46, "Vzz_axis": "at 90° to its shortest bond (to Nb)", "isotope": "35Cl", "quadrupole_coupling_size_MHz": 23.5, "highest_NQR_line_MHz": 12.2}}}, "structure": {"cell": {"a": 18.184, "b": 3.625, "c": 3.858}, "sites": [["Nb", "4c", 0.0794, 0.25, 0.0224], ["O", "4c", 0.0906, 0.25, 0.4861], ["O", "4c", 0.4652, 0.25, 0.4579], ["Cl", "4c", 0.3169, 0.25, 0.4867]], "relaxed_in": "r²SCAN+rVV10", "starting_structure": "a calculated one from the Alexandria database"}, "ground_state": {"method": "r²SCAN+rVV10", "program": "dft", "energy_above_hull_meV_per_atom": 11, "magnetic_order": "none"}, "notes_on_the_results": {"notes": ["By Löwdin's projections, Cl's p orbital along the axis of Vzz holds 1.91 electrons, and the two across it 1.74 each on average. These counts move charge from anions to cations, so they compare only between sites with like neighbours, and to about 0.03 electron. In our tests an imbalance of under 0.2 electron followed the gradient poorly.", "Where the asymmetry is near 1, Vzz's sign and axis say little."]}, "run_times": {"this_property": ["r²SCAN+rVV10 single point with electric field gradients (16 atoms, 180 k-points): 13 s on 16 vCPUs (Intel Xeon).", "r²SCAN+rVV10 single point (16 atoms, 180 k-points): 12 s on 16 vCPUs (Intel Xeon).", "Together these used 6.7 vCPU-minutes."]}}